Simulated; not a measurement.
{"formula": "Li5Co3O8", "space_group": "C2/m", "property": "magnetic ground state among collinear orders", "method": {"name": "r²SCAN+U (U = 2.3 eV on Co)", "program": "dft", "known_error": "On oxides and halides with a U in our tests, it told rightly whether a magnet has a net moment or is an antiferromagnet in 158 of 184, missed measured ordered moments by 0.3 μB on average, and gave an order to 10 of 11 that really have none. Its competing phases and elements may have used any of our builds. Put on one zero, their energies agreed within 0.13 meV per atom in nine of ten, but about one magnetic run in fifty ended in another state."}, "notes": ["The moments are spins alone, and a site's is that within a sphere whose radius is about 0.4 of its atom's shortest bond.", "A label such as Co2 counts that element's sites, in the structure's order.", "In our tests on oxides, the gap in r²SCAN with a U missed measured ones by 0.5 eV on average, and was about as often too wide as too narrow."], "caution": "Some of these results are doubtful; see the notes after them.", "values": {"magnetic_order": "antiferromagnetic", "kind_of_order_is_decided_in_this_method": true, "net_moment_μB_per_formula_unit": 0.0, "site_moments_μB": {"Co2": [0.86, -0.86], "O2": [0.09, -0.09], "O3": [0.06, -0.06]}, "list_of_orders": [{"order": "the ground state's order (spins opposed in none of the Co2–Co2 pairs at 2.81 Å, all at 4.85 Å and none at 4.90 Å)", "energy_meV_per_magnetic_atom": -1.1}, {"order": "spins opposed in none of the Co2–Co2 pairs at 2.81 Å, all at 4.85 Å and all at 4.90 Å", "energy_meV_per_magnetic_atom": -0.9}, {"order": "spins opposed in none of the Co2–Co2 pairs at 2.81 Å, none at 4.85 Å and all at 4.90 Å", "energy_meV_per_magnetic_atom": -0.3}, {"order": "parallel spins", "energy_meV_per_magnetic_atom": 0}, {"order": "spins opposed in all of the Co2–Co2 pairs at 2.81 Å, none at 4.85 Å and none at 4.90 Å", "energy_meV_per_magnetic_atom": 6.3}]}, "structure": {"cell": {"a": 9.691, "b": 5.614, "c": 4.902, "beta": 108.69}, "sites": [["Li", "2a", 0, 0, 0], ["Li", "4h", 0, 0.2414, 0.5], ["Li", "4i", 0.2475, 0, 0.4991], ["Co", "2b", 0, 0.5, 0], ["Co", "4e", 0.25, 0.25, 0], ["O", "4i", 0.1393, 0, 0.7798], ["O", "4i", 0.3691, 0, 0.2208], ["O", "8j", 0.1273, 0.2614, 0.2217]], "relaxed_in": "r²SCAN+U (U = 2.3 eV on Co)", "starting_structure": "a calculated one from the Alexandria database"}, "ground_state": {"method": "r²SCAN+U", "program": "dft", "energy_above_hull_meV_per_atom": 11}, "notes_on_the_results": {"notes": ["By their coarse meshes of k-points, the list's energies can be several meV off.", "Spins are parallel out to 2.81 Å, and opposed in all of the Co2–Co2 pairs at 4.85 Å and in none at 4.90 Å. The spins form alternating (100) layers, 4.6 Å apart.", "This is the lowest state found from 15 collinear starts. The list's distances and energies, per magnetic atom, are from rougher runs with fewer k-points, on the structure relaxed from parallel spins. With the full k-points, and relaxed only where that promised a gain, this state lies 1.1 meV per magnetic atom below parallel spins. Relaxing this order promised next to no gain, so its structure is the one to which the parallel start relaxed. The list leaves out further states, from +2.8 up. The atoms that count as magnetic here are 2/3 of the Co.", "The electrons with a U may settle in several states, and this is the lowest that a search found in this cell. A run that starts from free atoms' orbitals, with high parallel spins, ends instead in a metal with moments of 2.7 μB. That lies 178 meV per atom above the lowest state that a search of the orbitals finds, with both on a starting guess that a learned potential had relaxed and DFT hadn't."]}}